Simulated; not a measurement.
{"formula": "Y5Rh2Cu", "space_group": "I4/mcm", "property": "relaxed structure and formation energy", "method": {"name": "r²SCAN", "program": "dft", "known_error": "On alloys and other crystals with few anions or none in our tests, it missed measured formation enthalpies by 0.05 eV per atom and volumes by 1.5% on average. Its competing phases and elements may have used any of our builds. Put on one zero, their energies agreed within 0.13 meV per atom in nine of ten, but about one magnetic run in fifty ended in another state."}, "notes": ["A learned potential took the relaxation's first steps, and DFT finished it. No distortion of lower symmetry was looked for, except any that an order of spins or orbitals brings, so the crystal may be unstable against one.", "The hull is built from a list of measured and predicted phases of these elements, in the same method. Most of those were relaxed by a learned potential and then loosely by DFT, which in a few left the potential's cell as it was.", "In our tests the cohesive energies of 22 transition metals missed by 0.4 eV per atom on average, and a compound carries its elements' errors in proportion.", "The states at the Fermi level are averaged over about 0.1 eV.", "A label such as Y1 counts that element's sites, in the structure's order.", "The formation energy is relative to hcp Y (ferromagnetic in r²SCAN, unlike the real metal; the moments lower that metal by about 40 meV per Y atom), fcc Rh and fcc Cu.", "Our list of phases has no other structure of this formula, so none was compared."], "structure": {"cell": {"a": 7.574, "c": 13.462}, "sites": [["Y", "4c", 0, 0, 0], ["Y", "16l", 0.1646, 0.6646, 0.14], ["Rh", "8h", 0.3639, 0.8639, 0], ["Cu", "4a", 0, 0, 0.25]], "relaxed_in": "r²SCAN", "before_relaxation": {"source": "a calculated one from the Alexandria database", "space_group": "I4/mcm", "cell": {"a": 7.643, "c": 13.404}, "sites": [["Y", "4c", 0, 0, 0], ["Y", "16l", 0.1628, 0.6628, 0.1401], ["Rh", "8h", 0.3627, 0.8627, 0], ["Cu", "4a", 0, 0, 0.25]]}}, "values": {"formation_energy_eV_per_atom": -0.515, "energy_above_hull_meV_per_atom": 46, "cohesive_energy_eV_per_atom": 4.94, "band_gap_eV": 0.0, "states_at_fermi_level_per_eV_per_atom": 0.64, "unenhanced_sommerfeld_coefficient_mJ_per_K2_per_mol_of_atoms": 1.5, "density_g_per_cm3": 6.14, "volume_Å3_per_atom": 24.13, "magnetic_order": "none", "dimensions_of_bonding": 3, "is_polar": false, "nearest_neighbours_Å": {"Y–Rh": 2.85, "Y–Cu": 3.19}, "neighbours": {"Y1": "4 Rh at 2.94 Å, 2 Cu at 3.37 Å and 8 Y at 3.40 Å", "Y2": "3 Rh (1 at 2.85 and 2 at 2.96 Å), 2 Cu at 3.19 Å and 4 Y (2 at 3.40, 1 at 3.48 and 1 at 3.53 Å)", "Rh": "8 Y (2 at 2.85, 2 at 2.94 and 4 at 2.96 Å) and 1 Rh at 2.92 Å", "Cu": "10 Y (8 at 3.19 and 2 at 3.37 Å)"}, "lowest_mixture_of_other_formulas": [{"formula": "Y5Rh3", "space_group": "P4/ncc", "share_of_atoms": 0.4, "formation_energy_eV_per_atom": -0.737, "structure_is_by_analogy": true}, {"formula": "Y5Rh2", "space_group": "C2/c", "share_of_atoms": 0.35, "formation_energy_eV_per_atom": -0.586, "structure_is_by_analogy": true}, {"formula": "YCu", "space_group": "Pnma", "share_of_atoms": 0.25, "formation_energy_eV_per_atom": -0.242, "structure_is_from": "the Materials Project"}], "energy_above_that_mixture_meV_per_atom": 46}, "notes_on_the_results": {"notes": ["No lower state came from starting with parallel or opposed spins. The relaxation ended with a net 0.28 μB in its cell of 16 atoms, which counts as only a trace, so the final run had no spin."]}, "run_times": {"relaxation_and_ground_state": ["The learned potential PET-MAD, first guess at the structure, which DFT may not use (16 atoms): 12 s on 4 vCPUs (AMD EPYC).", "r²SCAN single point, 3 runs (16 atoms): from 23 s (3×3×3 k-mesh, spin-polarised) to 37 s (245 k-points) on 4 vCPUs, summing to 91 s.", "r²SCAN single point, 8 runs (16 atoms, 5×5×5 k-mesh, spin-polarised, light settings): 14 to 33 s each on 16 vCPUs, summing to 2.4 min.", "r²SCAN relaxation, 2 runs (16 atoms, 5×5×5 k-mesh, spin-polarised): 43 s (8 steps) and 52 s (2 steps) on 16 vCPUs.", "r²SCAN single point with band energies (16 atoms, 147 k-points, bands at 70 k-points): 29 s on 16 vCPUs (Intel Xeon).", "Together these used 78 vCPU-minutes."]}}